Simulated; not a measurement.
{"formula": "Ti3InN", "space_group": "Cmcm", "property": "orbital make-up of the electronic states", "method": {"name": "r²SCAN, with Löwdin's projections of the states", "program": "our DFT code", "known_error": "In our tests on 61 crystals, our DFT code and VASP agreed within 0.05 eV on a centre and 1 point on a share nine times in ten, but another choice of orbitals often changes a share by 10 to 60% of itself, and typically moves a centre by 0.1 eV, or by 0.3 for an early metal's d and 0.7 for a metal's p."}, "notes": ["Our DFT code projects the states on free atoms' orbitals, made orthogonal by Löwdin's method, and our own script averages over energy, so counts and shares are approximate.", "A shell's centre is the mean energy of the middle 80% of its filled states, over all its element's atoms, and its marks are the means around their 10% and 90% points. Its count includes its share of the bonds, so a formally empty shell has one too.", "What a shell has below the lowest energy that is counted, as in the 2s bands of N, O and F, is left out, so its count can be short.", "Energies are from the Fermi level, and states are counted down to −12 eV, or −17 for In 5s. A shell may have gaps between its marks, so its centre is a mean and needn't be a level. Weight in a distant band can pull a mark far out, and the centre too.", "Densities of states are of both spins, and are converged to about 5%, except beside narrow peaks and in dips. Those at the Fermi level are averaged over about 0.1 eV, so beside a steep edge they take in its tail.", "The rest of the states lies in shells that aren't named, such as most elements' outer s, or in no orbital, as between the atoms. Most metals' empty p shells aren't projected on, so their neighbours' counts and shares take in part of that weight.", "These states are calculated without spin–orbit coupling, which would split In 5p."], "structure": {"cell": {"a": 3.098, "b": 11.34, "c": 8.536}, "sites": [["Ti", "4c", 0, 0.0271, 0.25], ["Ti", "8f", 0, 0.3843, 0.0333], ["In", "4c", 0, 0.7453, 0.25], ["N", "4a", 0, 0, 0]], "relaxed_in": "r²SCAN", "starting_structure": "a calculated one from the Open Quantum Materials Database"}, "values": {"filled_shells": {"Ti 3d": {"electrons_per_atom": 2.8, "centre_eV": -1.86, "lower_mark_eV": -5.5, "upper_mark_eV": -0.3}, "In 5s": {"electrons_per_atom": 1.2, "centre_eV": -6.25, "lower_mark_eV": -8.0, "upper_mark_eV": -3.3}, "In 5p": {"electrons_per_atom": 2.6, "centre_eV": -2.47, "lower_mark_eV": -5.8, "upper_mark_eV": -0.9}, "N 2p": {"electrons_per_atom": 4.1, "centre_eV": -5.4, "lower_mark_eV": -6.3, "upper_mark_eV": -4.3}}, "states_at_the_fermi_level_per_eV_per_atom": 0.66, "mean_states_per_eV_per_atom_in_ranges_from_the_fermi_level": {"−1.5 to 0 eV": 0.74, "−0.3 to 0 eV": 0.59, "0 to 0.3 eV": 0.7, "0 to 1.5 eV": 0.8}, "shares_at_the_fermi_level_percent": {"Ti 3d": 89, "In 5p": 5, "N 2p": 1, "In 5s": 1, "the rest": 4}, "states_at_the_fermi_level_per_eV_per_atom_of_its_element": {"Ti 3d": 0.98, "In 5s": 0.019, "In 5p": 0.17, "N 2p": 0.032}}, "ground_state": {"method": "r²SCAN", "program": "our DFT code", "energy_above_hull_meV_per_atom": 0, "magnetic_order": "none"}, "notes_on_the_results": {"notes": ["Within 1.5 eV of the Fermi level the density of states, per eV and atom and averaged over about 0.1 eV, is highest (1.34) at the upper end of that range. Within 1.5 eV of the Fermi level it is lowest (0.45) at +0.45 eV."]}, "run_times": {"this_property": ["Our DFT code, r²SCAN single point with density of states (10 atoms, 576 k-points, 3,872-point k-mesh for the density of states): 34 s on 16 vCPUs (AMD EPYC)."]}}